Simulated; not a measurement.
{"material": "Pd₂B on AlSb(001)", "family": "metallic compounds on III–V and II–VI semiconductors", "design": {"semiconductor": "AlSb", "face": "(001)", "contact": "Pd2B"}, "name": "Pd₂B on AlSb(001)", "semiconductor": "AlSb", "semiconductor_face": "(001)", "contact": "Pd2B", "contact_structure": "relaxed from COD 1511294", "contact_space_group": "Pnnm", "spin": "none, so any magnetic order is left out", "terminating_element": null, "segregated_element": null, "method": "Periodic cells of alternating semiconductor and contact, each with two interfaces and its own orientation of the contact, which takes the strain. The learned potential PET-MAD chose each cell's endings and arrangement. Our DFT code then relaxed all but the semiconductor's middle in r²SCAN (PAW, 480 eV). A barrier joins r²SCAN's Fermi level to the bulk's HSE06 band edges through the electrostatic potential in that middle, with spin–orbit coupling in the valence edge. It and the interface energy are means of the cell's two interfaces. The interface energy is against the bulk semiconductor and the strained contact, whose strain energy is the learned potential's, at the chemical potentials given, which are in the middle of any range that is left free, and against the pure element for any added atoms. That with no reservoir has each cell at the potentials that favour it least, of those that the two crystals allow. A relaxation has settled once its forces are under 0.12 eV/Å and the next step promises under 0.03 eV, or once they are under 0.35 eV/Å and two steps have gained under 0.03 eV.", "check_against_measurements": {"summary": "This method failed its comparison with measurements on such contacts. Against 47 published barriers of cleanly laid contacts on III–V crystals, nearly all pure metals and two on an antimony-covered face, it was 0.30 eV off (root mean square), and 0.19 eV too low on average. The difference between two contacts on one crystal was 0.22 eV off, which is worse than the 0.17 eV of predicting none, though the difference between two semiconductors under one metal did beat that. These compounds, the ordered alloys and interface energies are unchecked. So these values are this method's, and aren't known to be a real contact's.", "properties": {}}, "notes": ["every interface is clean and at 0 K; the search lets the outer 3 to 4 Å of each crystal mix, which for a reactive metal can take up most or all of the contact, as that may be only 11 Å thick", "the search is short and can miss the lowest arrangement, and the barriers have no image lowering or band bending", "the k-mesh is shifted to leave out the zone's centre, so states at a band's very edge aren't sampled; a negative barrier means that the Fermi level lies in the band, and its size is rough", "VASP supplied the band edges' small steps from the k-mesh to the true extrema, and the spin–orbit shift"], "caution": "Some of these results are doubtful; see the notes after them.", "electron_barrier_eV": 0.96, "hole_barrier_eV": 0.61, "hse06_band_gap_eV": 1.57, "interface_energy_J_per_m2": 0.12, "interface_energy_with_no_reservoir_J_per_m2": 0.55, "values_are": "means over the cells", "cells_without_a_result": 0, "barrier_standard_error_eV": 0.08, "barrier_standard_error_is": "from the 0.14 eV by which such a contact's cells usually scatter", "chemical_potentials_against_the_elements_eV": {"Al": -0.27, "Sb": -0.27, "Pd": -0.21, "B": -0.43}, "cells": [{"contact_face": "(010)", "contact_strains_percent": [3.7, 3.5], "area_angstrom2": 95.5, "formula": "Al45B35Pd86Sb40", "electron_barrier_eV": 1.02, "hole_barrier_eV": 0.55, "interface_energy_J_per_m2": -0.02, "rough_electron_barriers_at_the_semiconductors_upper_and_lower_faces_from_the_field_in_its_middle_eV": [1.13, 0.92], "k_mesh": [4, 4, 1], "largest_force_eV_per_angstrom": 0.094, "relaxation_settled": true, "thickest_mixed_layer_angstrom": 3.2, "contact_atoms": 121, "contact_atoms_over_3.6_angstrom_from_the_semiconductors": 61, "structure_from_the_learned_potential": {"lattice_angstrom": [[4.37, 8.74, 0.0], [-8.74, 4.37, 0.0], [5.538, 0.702, 41.04]], "species": ["B", "Pd", "Pd", "Pd", "Pd", "Pd", "Pd", "B", "B", "B", "B", "Al", "Al", "Pd", "Pd", "Al", "Al", "Pd", "Pd", "Al", "Pd", "Pd", "Pd", "Pd", "Pd", "Pd", "Pd", "Sb", "Pd", "Sb", "Sb", "Sb", "Sb", "Al", "Al", "Al", "Al", "Al", "Sb", "Sb", "Sb", "Sb", "Sb", "Al", "Al", "Al", "Al", "Al", "Sb", "Sb", "Sb", "Sb", "Sb", "Al", "Al", "Al", "Al", "Al", "Sb", "Sb", "Sb", "Sb", "Sb", "Al", "Al", "Al", "Al", "Al", "Sb", "Sb", "Sb", "Sb", "Sb", "Al", "Al", "Al", "Al", "Al", "Sb", "Sb", "Sb", "Sb", "Sb", "Al", "Al", "Al", "Al", "Al", "Sb", "Sb", "Sb", "Sb", "Sb", "Al", "Al", "Al", "Al", "Al", "Sb", "Pd", "Sb", "Sb", "Sb", "Sb", "Pd", "Pd", "Al", "Pd", "Pd", "Pd", "Pd", "Pd", "Pd", "Al", "Al", "Al", "Pd", "Pd", "Pd", "Pd", "Al", "Pd", "B", "B", "B", "B", "B", "B", "Pd", "Pd", "Pd", "Pd", "Pd", "Pd", "Pd", "Pd", "Pd", "Pd", "Pd", "Pd", "B", "B", "B", "B", "B", "B", "Pd", "Pd", "Pd", "Pd", "Pd", "Pd", "Pd", "Pd", "Pd", "Pd", "Pd", "Pd", "B", "B", "B", "B", "B", "B", "Pd", "Pd", "Pd", "Pd", "Pd", "Pd", "Pd", "Pd", "Pd", "Pd", "Pd", "Pd", "B", "B", "B", "B", "B", "B", "Pd", "Pd", "Pd", "Pd", "Pd", "Pd", "Pd", "Pd", "Pd", "Pd", "Pd", "Pd", "B", "B", "B", "B", "B", "B", "Pd", "Pd", "Pd", "Pd", "Pd", "Pd"], "cartesian_positions_angstrom": [[0.407, 3.604, -15.833], [-3.219, 3.893, -14.351], [-3.953, 9.936, -14.371], [-6.283, 5.485, -14.3], [-0.513, 2.412, -14.36], [1.616, 6.524, -14.304], [-0.906, 8.11, -14.221], [-6.901, 3.415, -13.974], [-4.365, 5.596, -13.384], [3.371, 6.884, -13.311], [-1.369, 4.041, -13.186], [0.642, 10.338, -13.118], [-5.569, 8.876, -12.753], [2.671, 8.83, -12.851], [-3.431, 7.613, -12.897], [-0.312, 6.273, -12.58], [-2.023, 9.79, -12.586], [-5.27, 3.587, -12.535], [0.74, 3.955, -12.443], [0.607, 1.324, -12.399], [-3.67, 11.831, -12.239], [-2.688, 5.199, -12.02], [-5.784, 6.444, -11.754], [-1.7, 2.562, -11.703], [2.107, 6.442, -11.523], [-0.025, 8.452, -11.417], [-4.064, 9.484, -10.791], [-2.334, 7.466, -10.362], [-1.448, 10.53, -10.259], [2.379, 8.978, -10.188], [-6.513, 4.379, -10.104], [-6.624, 8.513, -10.053], [-2.142, 4.143, -9.688], [-0.076, 8.809, -8.837], [-4.336, 8.718, -8.496], [-8.662, 4.364, -8.501], [-4.432, 4.303, -8.402], [0.074, 4.414, -8.31], [-4.413, 2.081, -6.986], [-4.375, 6.548, -6.946], [-4.363, 10.92, -6.965], [0.015, 2.153, -6.916], [0.02, 6.715, -7.011], [2.185, 6.555, -5.408], [-2.185, 2.185, -5.408], [-2.185, 6.555, -5.408], [-2.185, 10.925, -5.408], [-6.555, 6.555, -5.408], [2.185, 8.74, -3.863], [-2.185, 4.37, -3.863], [-2.185, 8.74, -3.863], [-6.555, 4.37, -3.863], [2.185, 4.37, -3.863], [-4.37, 8.74, -2.318], [0.0, 0.0, -2.318], [0.0, 4.37, -2.318], [0.0, 8.74, -2.318], [-4.37, 4.37, -2.318], [-4.37, 10.925, -0.772], [0.0, 2.185, -0.772], [0.0, 6.555, -0.772], [-4.37, 2.185, -0.772], [-4.37, 6.555, -0.772], [-2.185, 6.555, 0.772], [-2.185, 10.925, 0.772], [-6.555, 6.555, 0.772], [2.185, 6.555, 0.772], [-2.185, 2.185, 0.772], [-2.185, 8.74, 2.318], [-6.555, 4.37, 2.318], [2.185, 4.37, 2.318], [2.185, 8.74, 2.318], [-2.185, 4.37, 2.318], [0.0, 4.37, 3.863], [0.0, 8.74, 3.863], [-4.37, 4.37, 3.863], [-4.37, 8.74, 3.863], [-4.37, 13.11, 3.863], [0.0, 6.555, 5.408], [-4.37, 2.185, 5.408], [-4.37, 6.555, 5.408], [-4.37, 10.925, 5.408], [0.0, 2.185, 5.408], [-6.549, 6.485, 6.914], [2.179, 6.656, 6.927], [-2.185, 2.18, 6.966], [-2.177, 6.513, 6.986], [-2.198, 10.957, 6.972], [2.138, 4.382, 8.306], [-2.153, 8.717, 8.472], [-6.423, 4.394, 8.56], [2.053, 8.791, 8.557], [-2.318, 4.322, 8.597], [-4.444, 8.539, 9.812], [0.014, 0.11, 9.892], [0.028, 4.229, 9.933], [-0.184, 9.587, 10.126], [-4.402, 3.58, 10.37], [-4.055, 10.838, 11.115], [-1.958, 4.066, 11.495], [-7.426, 6.823, 11.581], [-4.424, 6.653, 11.751], [0.24, 6.251, 11.797], [-2.118, 1.38, 11.867], [-5.984, 9.144, 12.076], [-8.499, 4.548, 12.434], [-1.502, 10.89, 12.404], [-0.036, 8.814, 12.47], [-4.565, 4.216, 12.794], [2.472, 7.33, 13.128], [-3.777, 10.363, 13.654], [0.407, 4.184, 13.649], [-2.544, 5.937, 13.769], [-2.14, 8.44, 13.891], [-2.232, 3.348, 13.933], [-8.008, 5.999, 14.359], [-4.707, 7.757, 14.24], [-0.026, 6.866, 14.51], [-1.746, 0.906, 14.493], [-0.026, 10.697, 14.571], [2.561, 5.462, 14.651], [-6.802, 3.759, 14.552], [-4.691, 12.26, 14.724], [-1.064, 5.058, 15.152], [-2.103, 10.5, 15.245], [0.778, 8.841, 15.344], [-6.959, 7.783, 15.223], [-4.021, 6.135, 15.3], [-6.005, 6.024, 15.995], [-0.333, 3.173, 16.046], [-3.117, 4.458, 16.046], [-1.148, 8.828, 16.193], [2.132, 7.44, 16.165], [-3.962, 10.47, 16.289], [-3.6, 7.342, 17.03], [-5.738, 2.944, 17.01], [-6.477, 8.79, 17.028], [-8.606, 4.629, 16.655], [-0.693, 5.86, 17.082], [-2.87, 1.506, 17.01], [-1.639, 7.609, 17.851], [-3.777, 3.292, 17.73], [-4.511, 9.14, 17.834], [-6.693, 4.751, 17.632], [1.298, 6.209, 17.732], [-0.878, 1.861, 17.685], [-2.547, 9.415, 18.555], [-4.719, 5.081, 18.439], [-5.501, 10.882, 18.587], [-7.64, 6.509, 18.453], [0.388, 7.977, 18.487], [-1.803, 3.607, 18.499], [-2.178, 6.527, 19.55], [0.038, 10.915, 19.456], [-5.093, 7.986, 19.528], [-2.935, 12.383, 19.36], [0.749, 5.081, 19.49], [2.951, 9.45, 19.403], [-4.198, 6.138, 20.199], [-1.95, 10.634, 20.164], [-7.093, 7.639, 20.194], [-4.883, 12.088, 20.205], [-1.231, 4.737, 20.201], [0.982, 9.148, 20.176], [-1.008, 8.801, 20.878], [-3.221, 4.366, 20.91], [-3.947, 10.303, 20.883], [-6.184, 5.831, 20.896], [1.872, 7.375, 20.966], [-0.33, 2.946, 20.929], [-3.621, 7.284, 21.887], [-5.778, 2.977, 21.881], [-6.558, 8.823, 21.912], [-8.694, 4.442, 21.926], [-0.668, 5.82, 21.953], [-2.821, 1.51, 21.928], [-1.611, 7.602, 22.511], [-3.785, 3.264, 22.638], [-4.563, 9.118, 22.483], [-6.707, 4.747, 22.681], [1.313, 6.269, 22.736], [-0.865, 1.874, 22.677], [-2.542, 9.423, 23.216], [-4.684, 5.071, 23.31], [-5.411, 10.905, 23.358], [-7.613, 6.565, 23.344], [0.328, 8.036, 23.352], [-1.844, 3.584, 23.533], [-2.18, 6.641, 24.365], [-0.053, 10.891, 24.317], [-5.002, 8.096, 24.287], [-2.93, 12.224, 24.3], [0.651, 4.998, 24.352], [3.026, 9.5, 24.432], [-4.196, 6.196, 25.006], [-2.039, 10.385, 25.07], [-6.962, 7.718, 25.018], [-4.887, 12.063, 25.146], [-1.25, 4.656, 25.289], [1.058, 9.214, 25.062], [-0.788, 8.82, 26.019], [-3.312, 4.533, 25.949], [-4.045, 10.319, 26.088], [-6.15, 5.838, 25.647], [1.818, 7.284, 25.665], [-0.065, 2.816, 25.991]]}, "structure_relaxed_in_r2scan": {"lattice_angstrom": [[4.37, 8.74, 0.0], [-8.74, 4.37, 0.0], [5.576, 0.668, 41.078]], "species": ["B", "Pd", "Pd", "Pd", "Pd", "Pd", "Pd", "B", "B", "B", "B", "Al", "Al", "Pd", "Pd", "Al", "Al", "Pd", "Pd", "Al", "Pd", "Pd", "Pd", "Pd", "Pd", "Pd", "Pd", "Sb", "Pd", "Sb", "Sb", "Sb", "Sb", "Al", "Al", "Al", "Al", "Al", "Sb", "Sb", "Sb", "Sb", "Sb", "Al", "Al", "Al", "Al", "Al", "Sb", "Sb", "Sb", "Sb", "Sb", "Al", "Al", "Al", "Al", "Al", "Sb", "Sb", "Sb", "Sb", "Sb", "Al", "Al", "Al", "Al", "Al", "Sb", "Sb", "Sb", "Sb", "Sb", "Al", "Al", "Al", "Al", "Al", "Sb", "Sb", "Sb", "Sb", "Sb", "Al", "Al", "Al", "Al", "Al", "Sb", "Sb", "Sb", "Sb", "Sb", "Al", "Al", "Al", "Al", "Al", "Sb", "Pd", "Sb", "Sb", "Sb", "Sb", "Pd", "Pd", "Al", "Pd", "Pd", "Pd", "Pd", "Pd", "Pd", "Al", "Al", "Al", "Pd", "Pd", "Pd", "Pd", "Al", "Pd", "B", "B", "B", "B", "B", "B", "Pd", "Pd", "Pd", "Pd", "Pd", "Pd", "Pd", "Pd", "Pd", "Pd", "Pd", "Pd", "B", "B", "B", "B", "B", "B", "Pd", "Pd", "Pd", "Pd", "Pd", "Pd", "Pd", "Pd", "Pd", "Pd", "Pd", "Pd", "B", "B", "B", "B", "B", "B", "Pd", "Pd", "Pd", "Pd", "Pd", "Pd", "Pd", "Pd", "Pd", "Pd", "Pd", "Pd", "B", "B", "B", "B", "B", "B", "Pd", "Pd", "Pd", "Pd", "Pd", "Pd", "Pd", "Pd", "Pd", "Pd", "Pd", "Pd", "B", "B", "B", "B", "B", "B", "Pd", "Pd", "Pd", "Pd", "Pd", "Pd"], "cartesian_positions_angstrom": [[0.237, 3.485, -15.901], [-3.21, 3.943, -14.33], [-4.038, 9.928, -14.352], [-6.21, 5.508, -14.345], [-0.603, 2.412, -14.326], [1.641, 6.615, -14.356], [-0.928, 8.107, -14.249], [-6.908, 3.49, -13.96], [-4.328, 5.617, -13.34], [3.355, 6.88, -13.248], [-1.366, 4.087, -13.188], [0.613, 10.365, -13.185], [-5.645, 8.804, -12.82], [2.629, 8.814, -12.771], [-3.438, 7.612, -12.86], [-0.282, 6.293, -12.625], [-2.046, 9.789, -12.643], [-5.274, 3.616, -12.525], [0.684, 3.938, -12.394], [0.58, 1.309, -12.45], [-3.66, 11.848, -12.217], [-2.636, 5.23, -11.975], [-5.849, 6.432, -11.744], [-1.827, 2.59, -11.717], [2.062, 6.392, -11.53], [0.025, 8.502, -11.488], [-4.133, 9.469, -10.868], [-2.262, 7.56, -10.326], [-1.538, 10.489, -10.301], [2.37, 9.073, -10.134], [-6.502, 4.348, -10.091], [-6.62, 8.476, -10.059], [-2.175, 4.077, -9.635], [-0.062, 8.822, -8.873], [-4.315, 8.727, -8.546], [-8.647, 4.358, -8.497], [-4.451, 4.312, -8.364], [0.073, 4.416, -8.325], [-4.417, 2.073, -6.97], [-4.376, 6.579, -6.948], [-4.361, 10.905, -6.969], [0.02, 2.155, -6.911], [0.026, 6.726, -7.022], [2.185, 6.555, -5.408], [-2.185, 2.185, -5.408], [-2.185, 6.555, -5.408], [-2.185, 10.925, -5.408], [-6.555, 6.555, -5.408], [2.185, 8.74, -3.863], [-2.185, 4.37, -3.863], [-2.185, 8.74, -3.863], [-6.555, 4.37, -3.863], [2.185, 4.37, -3.863], [-4.37, 8.74, -2.318], [0.0, 0.0, -2.318], [0.0, 4.37, -2.318], [0.0, 8.74, -2.318], [-4.37, 4.37, -2.318], [-4.37, 10.925, -0.772], [0.0, 2.185, -0.772], [0.0, 6.555, -0.772], [-4.37, 2.185, -0.772], [-4.37, 6.555, -0.772], [-2.185, 6.555, 0.772], [-2.185, 10.925, 0.772], [-6.555, 6.555, 0.772], [2.185, 6.555, 0.772], [-2.185, 2.185, 0.772], [-2.185, 8.74, 2.318], [-6.555, 4.37, 2.318], [2.185, 4.37, 2.318], [2.185, 8.74, 2.318], [-2.185, 4.37, 2.318], [0.0, 4.37, 3.863], [0.0, 8.74, 3.863], [-4.37, 4.37, 3.863], [-4.37, 8.74, 3.863], [-4.37, 13.11, 3.863], [0.0, 6.555, 5.408], [-4.37, 2.185, 5.408], [-4.37, 6.555, 5.408], [-4.37, 10.925, 5.408], [0.0, 2.185, 5.408], [-6.55, 6.508, 6.909], [2.181, 6.649, 6.921], [-2.187, 2.2, 6.968], [-2.174, 6.516, 6.997], [-2.199, 10.956, 6.969], [2.133, 4.391, 8.317], [-2.14, 8.731, 8.488], [-6.441, 4.403, 8.545], [2.037, 8.8, 8.535], [-2.321, 4.331, 8.616], [-4.435, 8.54, 9.82], [-0.007, 0.154, 9.883], [0.048, 4.168, 9.977], [-0.154, 9.541, 10.16], [-4.454, 3.61, 10.373], [-4.215, 10.855, 11.111], [-1.968, 4.089, 11.489], [-7.37, 6.758, 11.587], [-4.348, 6.632, 11.748], [0.245, 6.238, 11.821], [-2.125, 1.436, 11.842], [-6.014, 9.048, 12.143], [-8.536, 4.56, 12.418], [-1.487, 10.881, 12.431], [0.017, 8.809, 12.512], [-4.563, 4.221, 12.816], [2.527, 7.253, 13.074], [-3.742, 10.272, 13.605], [0.394, 4.153, 13.68], [-2.527, 5.929, 13.814], [-2.107, 8.415, 13.886], [-2.235, 3.335, 13.959], [-8.045, 5.942, 14.395], [-4.749, 7.676, 14.264], [0.009, 6.849, 14.526], [-1.797, 0.841, 14.436], [-0.031, 10.715, 14.581], [2.588, 5.452, 14.664], [-6.829, 3.7, 14.502], [-4.7, 12.25, 14.708], [-1.048, 5.004, 15.17], [-2.081, 10.498, 15.262], [0.798, 8.849, 15.384], [-6.922, 7.713, 15.174], [-4.064, 6.043, 15.297], [-6.025, 5.971, 16.033], [-0.265, 3.16, 16.108], [-3.079, 4.443, 16.091], [-1.132, 8.821, 16.201], [2.167, 7.434, 16.185], [-3.936, 10.451, 16.267], [-3.553, 7.33, 16.99], [-5.72, 2.98, 17.003], [-6.433, 8.798, 16.97], [-8.572, 4.634, 16.665], [-0.685, 5.86, 17.086], [-2.825, 1.549, 16.974], [-1.616, 7.615, 17.881], [-3.756, 3.291, 17.77], [-4.488, 9.104, 17.818], [-6.679, 4.749, 17.701], [1.328, 6.193, 17.75], [-0.856, 1.839, 17.712], [-2.542, 9.406, 18.57], [-4.696, 5.08, 18.475], [-5.482, 10.823, 18.63], [-7.621, 6.511, 18.493], [0.424, 7.979, 18.48], [-1.775, 3.582, 18.541], [-2.162, 6.506, 19.545], [0.044, 10.886, 19.455], [-5.071, 7.959, 19.514], [-2.926, 12.333, 19.36], [0.76, 5.041, 19.465], [2.952, 9.383, 19.381], [-4.17, 6.134, 20.223], [-1.931, 10.608, 20.192], [-7.067, 7.619, 20.213], [-4.867, 12.058, 20.231], [-1.203, 4.727, 20.227], [0.994, 9.116, 20.18], [-0.991, 8.775, 20.897], [-3.188, 4.371, 20.952], [-3.914, 10.295, 20.946], [-6.152, 5.831, 20.939], [1.886, 7.356, 21.001], [-0.298, 2.95, 20.99], [-3.598, 7.279, 21.905], [-5.758, 2.961, 21.901], [-6.529, 8.814, 21.903], [-8.66, 4.453, 21.912], [-0.634, 5.812, 21.96], [-2.792, 1.502, 21.906], [-1.577, 7.581, 22.524], [-3.758, 3.24, 22.633], [-4.552, 9.108, 22.515], [-6.68, 4.737, 22.691], [1.326, 6.231, 22.759], [-0.851, 1.843, 22.711], [-2.523, 9.381, 23.306], [-4.654, 5.035, 23.349], [-5.414, 10.888, 23.402], [-7.609, 6.529, 23.422], [0.346, 8.001, 23.412], [-1.832, 3.55, 23.573], [-2.149, 6.546, 24.355], [0.012, 10.867, 24.319], [-5.018, 8.058, 24.296], [-2.943, 12.234, 24.297], [0.701, 4.956, 24.368], [2.991, 9.453, 24.442], [-4.162, 6.18, 25.022], [-1.972, 10.509, 25.039], [-6.957, 7.661, 25.112], [-4.884, 12.033, 25.176], [-1.217, 4.686, 25.269], [1.037, 9.163, 25.147], [-0.932, 8.845, 25.98], [-3.249, 4.596, 26.116], [-3.95, 10.285, 26.09], [-6.106, 5.793, 25.691], [1.836, 7.268, 25.74], [-0.119, 2.826, 26.035]]}}, {"contact_face": "(010)", "contact_strains_percent": [-1.6, -1.8], "area_angstrom2": 57.3, "formula": "Al25B20Pd51Sb21", "electron_barrier_eV": 0.89, "hole_barrier_eV": 0.68, "interface_energy_J_per_m2": 0.05, "rough_electron_barriers_at_the_semiconductors_upper_and_lower_faces_from_the_field_in_its_middle_eV": [1.02, 0.77], "depth_of_the_deepest_atom_whose_bonding_differs_from_the_bulks_angstrom": 4.6, "k_mesh": [4, 4, 1], "largest_force_eV_per_angstrom": 0.057, "relaxation_settled": true, "thickest_mixed_layer_angstrom": 0.9, "contact_atoms": 71, "contact_atoms_over_3.6_angstrom_from_the_semiconductors": 46, "structure_from_the_learned_potential": {"lattice_angstrom": [[4.37, 4.37, 0.0], [-8.74, 4.37, 0.0], [1.22, -1.538, 38.613]], "species": ["Pd", "Pd", "Pd", "Pd", "B", "B", "B", "B", "Pd", "Pd", "Pd", "Pd", "Pd", "Pd", "Pd", "Pd", "Al", "Al", "Al", "Al", "Pd", "Sb", "Sb", "Sb", "Al", "Al", "Al", "Sb", "Sb", "Sb", "Al", "Al", "Al", "Sb", "Sb", "Sb", "Al", "Al", "Al", "Sb", "Sb", "Sb", "Al", "Al", "Al", "Sb", "Sb", "Sb", "Al", "Al", "Al", "Sb", "Sb", "Sb", "Al", "Al", "Al", "Sb", "Sb", "Sb", "Pd", "Pd", "Al", "Al", "Al", "Pd", "Pd", "Pd", "Pd", "Pd", "Pd", "Pd", "Pd", "B", "B", "B", "B", "Pd", "Pd", "Pd", "Pd", "Pd", "Pd", "Pd", "Pd", "B", "B", "B", "B", "Pd", "Pd", "Pd", "Pd", "Pd", "Pd", "Pd", "Pd", "B", "B", "B", "B", "Pd", "Pd", "Pd", "Pd", "Pd", "Pd", "Pd", "Pd", "B", "B", "B", "B", "Pd", "Pd", "Pd", "Pd"], "cartesian_positions_angstrom": [[1.892, 2.908, -15.735], [-0.34, 0.763, -15.716], [-1.512, 6.268, -15.718], [-3.777, 4.134, -15.58], [-1.808, 4.357, -14.941], [-7.179, 5.439, -14.805], [-4.007, 2.184, -14.843], [-5.028, 7.64, -14.768], [0.21, 4.51, -14.407], [-2.014, 2.377, -14.317], [-3.059, 7.857, -14.126], [-5.337, 5.761, -13.812], [0.506, 1.949, -13.111], [2.963, 4.057, -12.922], [-2.297, 4.906, -12.945], [-4.451, 2.459, -12.831], [0.178, 4.312, -12.03], [-3.517, 6.899, -11.946], [-1.934, 2.103, -11.883], [-6.409, 6.356, -11.496], [-4.455, 4.77, -11.15], [-2.022, 4.185, -10.165], [-6.791, 4.102, -10.052], [2.283, 4.308, -10.039], [-4.409, 4.369, -8.639], [0.06, 4.428, -8.503], [-0.018, 0.044, -8.337], [-4.382, 6.502, -6.973], [0.002, 2.264, -6.926], [-4.356, 2.243, -6.992], [-2.185, 2.185, -5.408], [-2.185, 6.555, -5.408], [2.185, 2.185, -5.408], [-2.185, 4.37, -3.863], [-6.555, 4.37, -3.863], [2.185, 4.37, -3.863], [-8.74, 4.37, -2.318], [0.0, 4.37, -2.318], [-4.37, 4.37, -2.318], [0.0, 2.185, -0.772], [-4.37, 2.185, -0.772], [-4.37, 6.555, -0.772], [-2.185, 6.555, 0.772], [-6.555, 6.555, 0.772], [-2.185, 2.185, 0.772], [-6.555, 4.37, 2.318], [2.185, 4.37, 2.318], [-2.185, 4.37, 2.318], [0.0, 4.37, 3.863], [-4.37, 4.37, 3.863], [0.0, 0.0, 3.863], [-4.37, 2.185, 5.408], [-4.37, 6.555, 5.408], [0.0, 2.185, 5.408], [-6.556, 6.484, 6.984], [-2.159, 2.272, 6.999], [-2.17, 6.465, 6.865], [1.48, 4.393, 8.378], [-6.862, 4.184, 8.421], [-2.497, 4.497, 8.617], [-1.562, 2.034, 9.478], [-6.287, 6.607, 9.562], [-4.768, 4.731, 10.025], [4.142, 4.205, 10.06], [-0.403, 4.119, 10.363], [2.072, 4.27, 11.365], [-2.836, 5.285, 11.446], [0.32, 1.963, 11.546], [-5.163, 2.927, 11.611], [-5.654, 5.789, 12.205], [-2.42, 2.56, 12.361], [-3.62, 8.006, 12.392], [-0.348, 4.774, 12.709], [-3.798, 6.065, 13.138], [-6.052, 3.95, 13.128], [1.641, 5.063, 13.241], [-0.558, 2.778, 13.26], [1.424, 3.059, 14.006], [-4.1, 4.176, 14.012], [-0.813, 0.87, 14.053], [-1.972, 6.429, 14.124], [-4.647, 6.877, 15.009], [0.859, 5.821, 15.102], [-6.819, 4.734, 14.992], [-1.365, 3.59, 15.104], [0.028, 0.038, 15.836], [-3.309, 3.392, 15.841], [2.186, 2.262, 15.828], [-1.08, 5.528, 15.844], [-3.007, 5.281, 16.666], [2.48, 4.156, 16.669], [-5.205, 3.09, 16.66], [0.296, 1.956, 16.675], [-3.551, 7.997, 17.67], [-2.458, 2.54, 17.658], [-5.734, 5.815, 17.659], [-0.269, 4.715, 17.662], [-3.83, 6.082, 18.482], [1.641, 4.992, 18.469], [-6.007, 3.907, 18.476], [-0.544, 2.8, 18.472], [-1.913, 6.361, 19.279], [-0.82, 0.889, 19.284], [-4.099, 4.173, 19.299], [1.366, 3.081, 19.294], [-4.627, 6.879, 20.31], [0.801, 5.835, 20.267], [-6.812, 4.71, 20.298], [-1.391, 3.646, 20.268], [0.011, 0.052, 21.099], [-3.272, 3.348, 21.137], [2.188, 2.26, 21.127], [-1.113, 5.557, 21.094], [-2.992, 5.246, 21.962], [2.44, 4.204, 21.84], [-5.176, 3.079, 21.945], [0.236, 1.994, 21.825]]}, "structure_relaxed_in_r2scan": {"lattice_angstrom": [[4.37, 4.37, 0.0], [-8.74, 4.37, 0.0], [1.225, -1.529, 38.584]], "species": ["Pd", "Pd", "Pd", "Pd", "B", "B", "B", "B", "Pd", "Pd", "Pd", "Pd", "Pd", "Pd", "Pd", "Pd", "Al", "Al", "Al", "Al", "Pd", "Sb", "Sb", "Sb", "Al", "Al", "Al", "Sb", "Sb", "Sb", "Al", "Al", "Al", "Sb", "Sb", "Sb", "Al", "Al", "Al", "Sb", "Sb", "Sb", "Al", "Al", "Al", "Sb", "Sb", "Sb", "Al", "Al", "Al", "Sb", "Sb", "Sb", "Al", "Al", "Al", "Sb", "Sb", "Sb", "Pd", "Pd", "Al", "Al", "Al", "Pd", "Pd", "Pd", "Pd", "Pd", "Pd", "Pd", "Pd", "B", "B", "B", "B", "Pd", "Pd", "Pd", "Pd", "Pd", "Pd", "Pd", "Pd", "B", "B", "B", "B", "Pd", "Pd", "Pd", "Pd", "Pd", "Pd", "Pd", "Pd", "B", "B", "B", "B", "Pd", "Pd", "Pd", "Pd", "Pd", "Pd", "Pd", "Pd", "B", "B", "B", "B", "Pd", "Pd", "Pd", "Pd"], "cartesian_positions_angstrom": [[1.881, 2.905, -15.691], [-0.34, 0.751, -15.696], [-1.512, 6.266, -15.714], [-3.775, 4.139, -15.585], [-1.817, 4.377, -14.92], [-7.168, 5.416, -14.792], [-4.012, 2.199, -14.818], [-5.009, 7.618, -14.771], [0.209, 4.529, -14.39], [-2.023, 2.39, -14.28], [-3.036, 7.828, -14.124], [-5.321, 5.748, -13.795], [0.5, 1.937, -13.094], [2.918, 4.058, -12.952], [-2.308, 4.939, -12.935], [-4.446, 2.455, -12.812], [0.122, 4.265, -12.028], [-3.551, 6.921, -11.954], [-1.876, 2.045, -11.861], [-6.423, 6.373, -11.491], [-4.438, 4.765, -11.139], [-2.059, 4.109, -10.147], [-6.774, 4.096, -10.051], [2.304, 4.312, -10.025], [-4.415, 4.377, -8.635], [0.052, 4.44, -8.532], [0.011, 0.047, -8.324], [-4.382, 6.503, -6.96], [0.005, 2.278, -6.929], [-4.362, 2.246, -6.991], [-2.185, 2.185, -5.408], [-2.185, 6.555, -5.408], [2.185, 2.185, -5.408], [-2.185, 4.37, -3.863], [-6.555, 4.37, -3.863], [2.185, 4.37, -3.863], [-8.74, 4.37, -2.318], [0.0, 4.37, -2.318], [-4.37, 4.37, -2.318], [0.0, 2.185, -0.772], [-4.37, 2.185, -0.772], [-4.37, 6.555, -0.772], [-2.185, 6.555, 0.772], [-6.555, 6.555, 0.772], [-2.185, 2.185, 0.772], [-6.555, 4.37, 2.318], [2.185, 4.37, 2.318], [-2.185, 4.37, 2.318], [0.0, 4.37, 3.863], [-4.37, 4.37, 3.863], [0.0, 0.0, 3.863], [-4.37, 2.185, 5.408], [-4.37, 6.555, 5.408], [0.0, 2.185, 5.408], [-6.56, 6.495, 6.975], [-2.167, 2.259, 7.031], [-2.168, 6.468, 6.879], [1.435, 4.383, 8.33], [-6.863, 4.213, 8.416], [-2.503, 4.511, 8.646], [-1.675, 2.032, 9.525], [-6.248, 6.633, 9.53], [-4.79, 4.698, 10.06], [4.136, 4.28, 10.056], [-0.4, 4.087, 10.36], [2.098, 4.253, 11.38], [-2.835, 5.26, 11.448], [0.377, 1.975, 11.532], [-5.173, 2.886, 11.619], [-5.644, 5.777, 12.197], [-2.383, 2.56, 12.361], [-3.63, 7.979, 12.354], [-0.339, 4.758, 12.682], [-3.806, 6.061, 13.15], [-6.07, 3.945, 13.126], [1.642, 5.05, 13.243], [-0.522, 2.754, 13.26], [1.436, 3.05, 14.018], [-4.107, 4.163, 13.987], [-0.808, 0.845, 14.034], [-1.976, 6.418, 14.115], [-4.637, 6.869, 15.024], [0.849, 5.825, 15.076], [-6.829, 4.737, 14.97], [-1.374, 3.603, 15.063], [0.022, 0.041, 15.839], [-3.306, 3.386, 15.834], [2.193, 2.251, 15.844], [-1.08, 5.525, 15.851], [-2.999, 5.26, 16.683], [2.468, 4.158, 16.664], [-5.211, 3.091, 16.651], [0.282, 1.969, 16.661], [-3.545, 7.998, 17.651], [-2.45, 2.526, 17.64], [-5.745, 5.827, 17.675], [-0.272, 4.718, 17.665], [-3.83, 6.09, 18.48], [1.644, 4.988, 18.469], [-6.002, 3.906, 18.47], [-0.541, 2.798, 18.467], [-1.912, 6.361, 19.28], [-0.81, 0.878, 19.271], [-4.086, 4.163, 19.281], [1.36, 3.087, 19.31], [-4.621, 6.882, 20.304], [0.812, 5.824, 20.267], [-6.81, 4.721, 20.28], [-1.374, 3.634, 20.272], [0.023, 0.049, 21.089], [-3.273, 3.353, 21.112], [2.201, 2.261, 21.126], [-1.114, 5.565, 21.078], [-2.996, 5.246, 21.946], [2.457, 4.204, 21.845], [-5.183, 3.097, 21.926], [0.246, 1.986, 21.837]]}}, {"contact_face": "(100)", "contact_strains_percent": [0.3, -1.8], "area_angstrom2": 95.5, "formula": "Al42B36Pd86Sb35", "electron_barrier_eV": 0.96, "hole_barrier_eV": 0.61, "interface_energy_J_per_m2": 0.33, "rough_electron_barriers_at_the_semiconductors_upper_and_lower_faces_from_the_field_in_its_middle_eV": [1.03, 0.88], "depth_of_the_deepest_atom_whose_bonding_differs_from_the_bulks_angstrom": 4.6, "k_mesh": [4, 2, 1], "largest_force_eV_per_angstrom": 0.044, "relaxation_settled": true, "thickest_mixed_layer_angstrom": 0.8, "contact_atoms": 122, "contact_atoms_over_3.6_angstrom_from_the_semiconductors": 87, "structure_from_the_learned_potential": {"lattice_angstrom": [[4.37, 4.37, 0.0], [-13.11, 8.74, 0.0], [-6.487, 3.889, 39.688]], "species": ["Pd", "Pd", "Pd", "Pd", "Pd", "Pd", "Pd", "Pd", "Pd", "Pd", "Pd", "Pd", "B", "B", "B", "B", "B", "B", "Pd", "Pd", "Pd", "Pd", "Pd", "Pd", "Pd", "Pd", "Pd", "Pd", "Pd", "Pd", "Al", "Al", "Al", "Al", "Al", "Al", "Pd", "Sb", "Sb", "Sb", "Sb", "Sb", "Al", "Al", "Al", "Al", "Al", "Sb", "Sb", "Sb", "Sb", "Sb", "Al", "Al", "Al", "Al", "Al", "Sb", "Sb", "Sb", "Sb", "Sb", "Al", "Al", "Al", "Al", "Al", "Sb", "Sb", "Sb", "Sb", "Sb", "Al", "Al", "Al", "Al", "Al", "Sb", "Sb", "Sb", "Sb", "Sb", "Al", "Al", "Al", "Al", "Al", "Sb", "Sb", "Sb", "Sb", "Sb", "Al", "Al", "Al", "Al", "Al", "Sb", "Sb", "Sb", "Sb", "Sb", "Pd", "Al", "Al", "Al", "Al", "Al", "Al", "Pd", "Pd", "Pd", "Pd", "Pd", "Pd", "Pd", "Pd", "Pd", "Pd", "Pd", "Pd", "B", "B", "B", "B", "B", "B", "Pd", "Pd", "Pd", "Pd", "Pd", "Pd", "Pd", "Pd", "Pd", "Pd", "Pd", "Pd", "B", "B", "B", "B", "B", "B", "Pd", "Pd", "Pd", "Pd", "Pd", "Pd", "Pd", "Pd", "Pd", "Pd", "Pd", "Pd", "B", "B", "B", "B", "B", "B", "Pd", "Pd", "Pd", "Pd", "Pd", "Pd", "Pd", "Pd", "Pd", "Pd", "Pd", "Pd", "B", "B", "B", "B", "B", "B", "Pd", "Pd", "Pd", "Pd", "Pd", "Pd", "Pd", "Pd", "Pd", "Pd", "Pd", "Pd", "B", "B", "B", "B", "B", "B"], "cartesian_positions_angstrom": [[0.051, 7.214, -15.991], [-1.225, 1.946, -15.914], [-2.059, 4.911, -15.896], [0.889, 4.118, -15.836], [-9.357, 12.22, -15.774], [-4.972, 5.675, -15.878], [-7.9, 6.379, -15.771], [-2.793, 7.861, -15.844], [-8.574, 9.209, -15.731], [-5.686, 8.536, -15.74], [-6.441, 11.439, -15.674], [-11.411, 9.939, -15.582], [-3.327, 6.196, -14.684], [2.508, 4.759, -14.604], [0.332, 2.483, -14.555], [-5.506, 4.068, -14.614], [-6.96, 9.775, -14.452], [-9.19, 7.639, -14.426], [1.205, 6.126, -13.749], [-1.528, 6.592, -13.631], [-1.071, 3.687, -13.581], [-8.448, 10.989, -13.496], [-3.823, 4.57, -13.508], [-5.207, 10.21, -13.395], [-6.804, 5.11, -13.398], [-7.446, 8.062, -13.351], [-0.263, 0.882, -13.363], [-4.404, 7.409, -13.341], [1.718, 3.325, -13.217], [-10.495, 8.598, -13.072], [-0.118, 5.11, -11.895], [-5.999, 6.657, -11.66], [-2.037, 2.37, -11.686], [-9.982, 10.718, -11.649], [-6.896, 10.956, -11.645], [-2.765, 6.721, -11.538], [-4.493, 3.084, -11.185], [2.261, 4.316, -10.257], [-6.578, 8.784, -10.089], [-6.639, 4.562, -10.03], [-10.892, 8.747, -10.069], [-2.283, 4.482, -9.934], [0.073, 4.341, -8.542], [0.002, 0.013, -8.537], [-8.728, 8.701, -8.5], [-4.454, 8.781, -8.47], [-4.496, 4.304, -8.439], [-0.004, 2.18, -6.98], [-8.74, 6.564, -6.921], [-8.738, 10.924, -6.994], [0.007, 6.496, -6.946], [-4.37, 6.557, -6.97], [-6.555, 10.925, -5.408], [-2.185, 6.555, -5.408], [-6.555, 6.555, -5.408], [2.185, 2.185, -5.408], [-2.185, 2.185, -5.408], [-10.925, 8.74, -3.863], [-6.555, 4.37, -3.863], [-6.555, 8.74, -3.863], [2.185, 4.37, -3.863], [-2.185, 4.37, -3.863], [-4.37, 8.74, -2.318], [0.0, 4.37, -2.318], [-4.37, 4.37, -2.318], [-8.74, 8.74, -2.318], [-8.74, 13.11, -2.318], [-8.74, 6.555, -0.772], [0.0, 6.555, -0.772], [-4.37, 6.555, -0.772], [-8.74, 10.925, -0.772], [0.0, 2.185, -0.772], [-2.185, 6.555, 0.772], [2.185, 2.185, 0.772], [-2.185, 2.185, 0.772], [-6.555, 6.555, 0.772], [-6.555, 10.925, 0.772], [-6.555, 4.37, 2.318], [2.185, 4.37, 2.318], [-2.185, 4.37, 2.318], [-6.555, 8.74, 2.318], [-10.925, 8.74, 2.318], [0.0, 4.37, 3.863], [-8.74, 8.74, 3.863], [-8.74, 13.11, 3.863], [-4.37, 4.37, 3.863], [-4.37, 8.74, 3.863], [0.0, 6.555, 5.408], [-8.74, 10.925, 5.408], [0.0, 2.185, 5.408], [-4.37, 6.555, 5.408], [-8.74, 6.555, 5.408], [2.171, 2.091, 6.929], [-6.573, 6.596, 6.954], [-6.522, 10.897, 6.969], [-2.213, 2.216, 6.982], [-2.183, 6.608, 6.904], [2.212, 4.304, 8.473], [-2.112, 4.477, 8.508], [-6.483, 8.73, 8.56], [-6.5, 4.399, 8.5], [-10.886, 8.694, 8.557], [-3.657, 2.489, 9.658], [-8.607, 12.254, 10.075], [-8.681, 9.133, 10.092], [-4.416, 5.042, 10.09], [-4.249, 8.387, 10.11], [0.025, 4.504, 10.247], [-1.526, 1.671, 10.582], [-6.607, 4.71, 11.693], [-10.361, 8.328, 11.796], [-4.565, 6.756, 11.875], [-7.437, 7.68, 11.845], [-8.25, 10.62, 11.966], [-1.558, 6.182, 11.921], [2.084, 2.622, 12.07], [-5.161, 9.782, 12.004], [-3.651, 3.868, 12.124], [-0.09, 0.361, 12.2], [-0.784, 3.288, 12.206], [1.196, 5.456, 12.284], [-9.122, 7.22, 13.006], [-6.915, 9.341, 13.021], [-1.139, 7.912, 13.033], [-3.208, 5.679, 13.09], [2.552, 4.235, 13.3], [0.499, 2.069, 13.305], [-2.76, 7.375, 14.258], [-6.348, 10.966, 14.286], [-11.342, 9.462, 14.362], [-4.923, 5.177, 14.285], [-8.494, 8.775, 14.315], [-7.798, 5.897, 14.252], [-5.643, 8.06, 14.27], [-9.246, 11.693, 14.448], [-1.994, 4.479, 14.423], [-1.21, 1.519, 14.492], [0.978, 3.669, 14.567], [0.074, 6.714, 14.502], [-7.566, 12.216, 15.571], [-2.546, 2.805, 15.554], [-6.172, 6.423, 15.482], [-9.728, 10.006, 15.591], [-0.339, 4.984, 15.611], [-4.006, 8.638, 15.462], [1.309, 5.538, 16.783], [-6.729, 4.789, 16.686], [-10.305, 8.382, 16.767], [-0.91, 3.344, 16.794], [-4.538, 6.994, 16.69], [-8.103, 10.576, 16.772], [-0.098, 0.376, 16.794], [-3.826, 4.098, 16.738], [-7.415, 7.672, 16.733], [2.101, 2.529, 16.826], [-1.655, 6.272, 16.743], [-5.236, 9.874, 16.713], [2.579, 4.246, 17.933], [-1.09, 7.907, 17.914], [-9.039, 7.116, 17.954], [0.382, 2.069, 17.942], [-3.285, 5.728, 17.926], [-6.846, 9.298, 17.948], [-1.275, 1.538, 19.125], [-4.884, 5.142, 19.132], [-8.517, 8.788, 19.113], [0.908, 3.736, 19.112], [-2.689, 7.324, 19.139], [-6.321, 10.955, 19.133], [-9.263, 11.728, 19.139], [0.181, 6.641, 19.146], [-7.774, 5.847, 19.127], [-11.465, 9.536, 19.143], [-2.012, 4.457, 19.155], [-5.577, 8.033, 19.122], [-7.616, 12.252, 20.324], [-2.542, 2.798, 20.326], [-6.134, 6.401, 20.327], [-9.817, 10.084, 20.302], [-0.355, 4.99, 20.327], [-3.941, 8.566, 20.34], [1.275, 5.542, 21.545], [-6.63, 4.723, 21.486], [-10.306, 8.406, 21.443], [-0.896, 3.34, 21.516], [-4.472, 6.905, 21.52], [-8.156, 10.588, 21.464], [-0.174, 0.43, 21.5], [-3.786, 4.05, 21.587], [-7.391, 7.678, 21.472], [2.002, 2.634, 21.489], [-1.591, 6.233, 21.584], [-5.203, 9.825, 21.502], [2.544, 4.268, 22.707], [-1.035, 7.884, 22.809], [-9.026, 7.11, 22.661], [0.359, 2.081, 22.699], [-3.217, 5.659, 22.795], [-6.859, 9.319, 22.69]]}, "structure_relaxed_in_r2scan": {"lattice_angstrom": [[4.37, 4.37, 0.0], [-13.11, 8.74, 0.0], [-6.462, 3.877, 39.654]], "species": ["Pd", "Pd", "Pd", "Pd", "Pd", "Pd", "Pd", "Pd", "Pd", "Pd", "Pd", "Pd", "B", "B", "B", "B", "B", "B", "Pd", "Pd", "Pd", "Pd", "Pd", "Pd", "Pd", "Pd", "Pd", "Pd", "Pd", "Pd", "Al", "Al", "Al", "Al", "Al", "Al", "Pd", "Sb", "Sb", "Sb", "Sb", "Sb", "Al", "Al", "Al", "Al", "Al", "Sb", "Sb", "Sb", "Sb", "Sb", "Al", "Al", "Al", "Al", "Al", "Sb", "Sb", "Sb", "Sb", "Sb", "Al", "Al", "Al", "Al", "Al", "Sb", "Sb", "Sb", "Sb", "Sb", "Al", "Al", "Al", "Al", "Al", "Sb", "Sb", "Sb", "Sb", "Sb", "Al", "Al", "Al", "Al", "Al", "Sb", "Sb", "Sb", "Sb", "Sb", "Al", "Al", "Al", "Al", "Al", "Sb", "Sb", "Sb", "Sb", "Sb", "Pd", "Al", "Al", "Al", "Al", "Al", "Al", "Pd", "Pd", "Pd", "Pd", "Pd", "Pd", "Pd", "Pd", "Pd", "Pd", "Pd", "Pd", "B", "B", "B", "B", "B", "B", "Pd", "Pd", "Pd", "Pd", "Pd", "Pd", "Pd", "Pd", "Pd", "Pd", "Pd", "Pd", "B", "B", "B", "B", "B", "B", "Pd", "Pd", "Pd", "Pd", "Pd", "Pd", "Pd", "Pd", "Pd", "Pd", "Pd", "Pd", "B", "B", "B", "B", "B", "B", "Pd", "Pd", "Pd", "Pd", "Pd", "Pd", "Pd", "Pd", "Pd", "Pd", "Pd", "Pd", "B", "B", "B", "B", "B", "B", "Pd", "Pd", "Pd", "Pd", "Pd", "Pd", "Pd", "Pd", "Pd", "Pd", "Pd", "Pd", "B", "B", "B", "B", "B", "B"], "cartesian_positions_angstrom": [[0.047, 7.222, -15.969], [-1.24, 1.969, -15.909], [-2.079, 4.912, -15.869], [0.843, 4.185, -15.785], [-9.39, 12.235, -15.746], [-4.966, 5.67, -15.866], [-7.899, 6.379, -15.745], [-2.803, 7.863, -15.828], [-8.609, 9.224, -15.728], [-5.696, 8.541, -15.728], [-6.473, 11.477, -15.649], [-11.451, 9.963, -15.576], [-3.325, 6.204, -14.668], [2.49, 4.795, -14.601], [0.33, 2.512, -14.537], [-5.524, 4.075, -14.62], [-6.987, 9.774, -14.483], [-9.194, 7.654, -14.428], [1.197, 6.175, -13.71], [-1.527, 6.587, -13.617], [-1.104, 3.689, -13.574], [-8.429, 11.021, -13.488], [-3.887, 4.636, -13.442], [-5.22, 10.23, -13.417], [-6.847, 5.073, -13.39], [-7.439, 8.043, -13.365], [-0.266, 0.91, -13.356], [-4.412, 7.436, -13.328], [1.692, 3.375, -13.161], [-10.515, 8.619, -13.085], [-0.13, 5.099, -11.925], [-6.018, 6.614, -11.688], [-1.962, 2.338, -11.662], [-9.977, 10.708, -11.681], [-6.889, 10.952, -11.65], [-2.797, 6.698, -11.546], [-4.444, 3.056, -11.198], [2.248, 4.31, -10.258], [-6.526, 8.768, -10.103], [-6.584, 4.52, -10.039], [-10.859, 8.742, -10.078], [-2.273, 4.472, -9.935], [0.068, 4.33, -8.541], [0.034, 0.004, -8.554], [-8.689, 8.695, -8.516], [-4.407, 8.771, -8.476], [-4.47, 4.306, -8.412], [-0.003, 2.164, -6.975], [-8.738, 6.56, -6.921], [-8.735, 10.919, -6.992], [0.008, 6.484, -6.938], [-4.373, 6.558, -6.952], [-6.555, 10.925, -5.408], [-2.185, 6.555, -5.408], [-6.555, 6.555, -5.408], [2.185, 2.185, -5.408], [-2.185, 2.185, -5.408], [-10.925, 8.74, -3.863], [-6.555, 4.37, -3.863], [-6.555, 8.74, -3.863], [2.185, 4.37, -3.863], [-2.185, 4.37, -3.863], [-4.37, 8.74, -2.318], [0.0, 4.37, -2.318], [-4.37, 4.37, -2.318], [-8.74, 8.74, -2.318], [-8.74, 13.11, -2.318], [-8.74, 6.555, -0.772], [0.0, 6.555, -0.772], [-4.37, 6.555, -0.772], [-8.74, 10.925, -0.772], [0.0, 2.185, -0.772], [-2.185, 6.555, 0.772], [2.185, 2.185, 0.772], [-2.185, 2.185, 0.772], [-6.555, 6.555, 0.772], [-6.555, 10.925, 0.772], [-6.555, 4.37, 2.318], [2.185, 4.37, 2.318], [-2.185, 4.37, 2.318], [-6.555, 8.74, 2.318], [-10.925, 8.74, 2.318], [0.0, 4.37, 3.863], [-8.74, 8.74, 3.863], [-8.74, 13.11, 3.863], [-4.37, 4.37, 3.863], [-4.37, 8.74, 3.863], [0.0, 6.555, 5.408], [-8.74, 10.925, 5.408], [0.0, 2.185, 5.408], [-4.37, 6.555, 5.408], [-8.74, 6.555, 5.408], [2.173, 2.049, 6.93], [-6.576, 6.581, 6.964], [-6.525, 10.892, 6.973], [-2.203, 2.187, 6.972], [-2.18, 6.598, 6.927], [2.179, 4.274, 8.453], [-2.138, 4.438, 8.515], [-6.513, 8.727, 8.554], [-6.511, 4.392, 8.526], [-10.897, 8.67, 8.579], [-3.728, 2.551, 9.727], [-8.671, 12.269, 10.059], [-8.696, 9.1, 10.137], [-4.43, 5.11, 10.112], [-4.283, 8.374, 10.111], [0.024, 4.513, 10.207], [-1.512, 1.717, 10.529], [-6.571, 4.695, 11.663], [-10.374, 8.3, 11.807], [-4.556, 6.771, 11.916], [-7.419, 7.686, 11.9], [-8.208, 10.642, 11.949], [-1.508, 6.177, 11.948], [2.15, 2.588, 12.12], [-5.117, 9.736, 12.053], [-3.649, 3.885, 12.13], [-0.116, 0.387, 12.175], [-0.774, 3.305, 12.178], [1.234, 5.456, 12.224], [-9.115, 7.192, 13.01], [-6.906, 9.355, 13.069], [-1.127, 7.923, 13.055], [-3.182, 5.676, 13.112], [2.551, 4.253, 13.316], [0.491, 2.073, 13.292], [-2.731, 7.37, 14.278], [-6.368, 10.998, 14.276], [-11.386, 9.482, 14.382], [-4.91, 5.174, 14.288], [-8.535, 8.795, 14.29], [-7.783, 5.882, 14.251], [-5.633, 8.069, 14.3], [-9.257, 11.728, 14.464], [-1.976, 4.465, 14.412], [-1.236, 1.549, 14.478], [0.968, 3.675, 14.555], [0.104, 6.697, 14.492], [-7.584, 12.234, 15.6], [-2.547, 2.813, 15.59], [-6.17, 6.419, 15.484], [-9.748, 10.028, 15.579], [-0.331, 4.984, 15.624], [-3.986, 8.632, 15.487], [1.326, 5.522, 16.788], [-6.706, 4.772, 16.686], [-10.316, 8.398, 16.767], [-0.912, 3.352, 16.814], [-4.524, 6.975, 16.678], [-8.094, 10.559, 16.742], [-0.12, 0.405, 16.785], [-3.816, 4.087, 16.748], [-7.418, 7.67, 16.703], [2.096, 2.546, 16.829], [-1.623, 6.255, 16.768], [-5.228, 9.879, 16.689], [2.592, 4.246, 17.956], [-1.074, 7.898, 17.933], [-9.043, 7.129, 17.932], [0.374, 2.084, 17.952], [-3.274, 5.726, 17.928], [-6.839, 9.293, 17.926], [-1.264, 1.528, 19.162], [-4.892, 5.159, 19.124], [-8.53, 8.809, 19.071], [0.905, 3.75, 19.117], [-2.695, 7.336, 19.132], [-6.312, 10.946, 19.116], [-9.24, 11.716, 19.101], [0.189, 6.636, 19.15], [-7.785, 5.866, 19.116], [-11.48, 9.559, 19.147], [-2.021, 4.468, 19.177], [-5.577, 8.037, 19.097], [-7.592, 12.24, 20.282], [-2.535, 2.797, 20.334], [-6.136, 6.41, 20.314], [-9.814, 10.09, 20.285], [-0.355, 4.993, 20.34], [-3.944, 8.573, 20.316], [1.269, 5.552, 21.566], [-6.634, 4.722, 21.466], [-10.284, 8.393, 21.405], [-0.878, 3.324, 21.512], [-4.488, 6.926, 21.528], [-8.148, 10.593, 21.441], [-0.132, 0.395, 21.513], [-3.792, 4.055, 21.572], [-7.396, 7.695, 21.433], [2.019, 2.63, 21.476], [-1.6, 6.237, 21.571], [-5.194, 9.82, 21.49], [2.555, 4.272, 22.69], [-1.047, 7.889, 22.787], [-9.014, 7.112, 22.626], [0.382, 2.066, 22.673], [-3.23, 5.673, 22.768], [-6.878, 9.335, 22.649]]}}], "notes_on_the_results": {"notes": ["in 1 of its 3 cells the two crystals have mixed, so the interface isn't abrupt: the barrier there is that of the mixed layer found, and not of the contact's own crystal and face, and the interface energy includes the heat of that reaction, as far as this thin cell and short search let it go", "the search could add or remove atoms at the chemical potentials given, as if from a reservoir, and the interface energy includes what that gained; had the two crystals been their only source, with pure elements left over, the same cells would give 0.55 J/m², or less if those elements reacted in turn"]}, "run_times": ["structure search with the learned potential PET-MAD, 3 runs (117 to 206 atoms): 731 to 1,142 s each on 16 vCPUs (AMD EPYC).", "r²SCAN relaxation in our DFT code, 3 runs (117 to 206 atoms): 116 to 735 s each on 16 vCPUs (AMD EPYC, Intel Xeon).", "r²SCAN single point in our DFT code (206 atoms): 719 s on 60 vCPUs (AMD EPYC).", "r²SCAN single point in our DFT code (117 atoms): 203 s on 16 vCPUs (Intel Xeon).", "r²SCAN single point in our DFT code (199 atoms): 111 s on 60 vCPUs (AMD EPYC)."]}